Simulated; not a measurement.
{"formula": "CrCoRuGa", "space_group": "F-43m", "property": "Bader charges", "method": {"name": "r²SCAN, with Bader's analysis of the density", "program": "our DFT code", "known_error": "In our tests on over 100 crystals, our DFT code's and VASP's mean charges of an element differed by 0.01 e in the median, and by about 0.3 e at most, in perchlorates, where our DFT code's match a calculation with all the electrons."}, "notes": ["A Bader charge is not an oxidation state: in a salt it's usually smaller, and in an alloy it also counts how the atoms share the space.", "Our own script averages the atoms' charges, and gives any maximum of the density on a bond between two like atoms of a non-metal or metalloid to those atoms.", "Electrons between the atoms, as in an electride, count as an atom's unless the density has a maximum there.", "The remaining notes are on the crystal's structure and ground state.", "r²SCAN puts the magnetic metals Cr, Fe and Co too low in energy beside many of their compounds, so one that has been made can seem unstable, most of all where that element is among its competing phases.", "r²SCAN can give a metal moments that are too large, or that the real one lacks, and can choose the wrong order."], "caution": "The crystal's structure or ground state is in some doubt; see the notes after the results.", "structure": {"cell": {"a": 5.857}, "sites": [["Cr", "4a", 0, 0, 0], ["Co", "4c", 0.25, 0.25, 0.25], ["Ru", "4d", 0.75, 0.75, 0.75], ["Ga", "4b", 0.5, 0.5, 0.5]], "relaxed_in": "r²SCAN", "starting_structure": "a calculated one from the Open Quantum Materials Database"}, "values": {"mean_charges_e": {"Cr": 0.84, "Co": -0.25, "Ru": -0.9, "Ga": 0.31}, "mean_basin_volumes_Å3": {"Cr": 9.8, "Co": 12.1, "Ru": 16.9, "Ga": 11.4}}, "ground_state": {"method": "r²SCAN", "program": "our DFT code", "energy_above_hull_meV_per_atom": 36, "magnetic_order": "antiferromagnetic"}, "notes_on_the_results": {"notes": ["The remaining notes are on the crystal's structure and ground state.", "In its magnetic order, a distortion shifts atoms by up to 0.02 Å, which is averaged out in the structure that is given."]}, "run_times": {"this_property": ["Our DFT code, r²SCAN single point with Bader charges (8 atoms, 864 k-points, spin-polarised): 97 s on 4 vCPUs (AMD EPYC)."]}}